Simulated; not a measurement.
{"formula": "Li4Sc3GaS8", "space_group": "R-3m", "property": "effective masses", "method": {"name": "r²SCAN without spin–orbit coupling or phonons, as the bare bands' conductivity masses, averaged over each edge's carriers at 300 K", "program": "The DFT code and BoltzTraP2 26.3.1", "known_error": "In our tests against HSE06 with spin–orbit coupling, r²SCAN's mean masses were 8% off for the electrons of 12 semiconductors and 13% off for the holes of nine, which were mostly too light."}, "notes": ["A carrier's mass is the harmonic mean over directions.", "The distance to the next band is the least at one k-point, among the states within 0.1 eV of the edge.", "Spin–orbit coupling splits a degenerate valence top, and can make the holes' density-of-states mass lighter.", "The calculated cell is nearly 4 copies of a smaller one. That folds the bands, so the next band can be the same one, brought from another wavevector.", "The remaining notes are on the crystal's structure and ground state.", "The gap in r²SCAN is typically 20 to 30% too narrow, by our tests."], "values": {"electron_mass_mₑ": 0.38, "electron_masses_by_direction_mₑ": {"in the ab plane": 0.27, "along c": 1.9}, "electron_density_of_states_mass_mₑ": 0.47, "effective_density_of_conduction_states_at_300_K_per_cm3": 8.1e+18, "distance_to_the_next_conduction_band_eV": 0.94, "hole_mass_mₑ": 0.76, "hole_masses_by_direction_mₑ": {"in the ab plane": 0.55, "along c": 3.1}, "hole_density_of_states_mass_mₑ": 2.2, "effective_density_of_valence_states_at_300_K_per_cm3": 8.3e+19, "distance_to_the_next_valence_band_eV": 0.0}, "structure": {"cell": {"a": 7.317, "c": 18.224}, "sites": [["Li", "3a", 0, 0, 0], ["Li", "9e", 0.5, 0, 0], ["Sc", "9d", 0.5, 0, 0.5], ["Ga", "3b", 0, 0, 0.5], ["S", "6c", 0, 0, 0.2466], ["S", "18h", 0.1619, 0.8381, 0.5788]], "relaxed_in": "r²SCAN", "starting_structure": "a calculated one from the Alexandria database"}, "ground_state": {"method": "r²SCAN", "program": "dft", "energy_above_hull_meV_per_atom": 64, "magnetic_order": "none"}, "notes_on_the_results": {"notes": ["Two bands meet at the valence top, to within 5 meV."]}, "run_times": {"this_property": ["r²SCAN single point with band energies (16 atoms, 50 k-points, bands at 32 k-points): 18 s on 4 vCPUs (Intel Xeon).", "r²SCAN single point with band energies, 5 runs (16 atoms, 50 k-points): from 7 s to 26 s (both of those: bands at 320 k-points) on 16 vCPUs, summing to 88 s.", "BoltzTraP2, band interpolation and Boltzmann transport (16 atoms, 4 bands, 655 irreducible k-points): 14 s on 4 vCPUs (AMD EPYC).", "Together these used 26 vCPU-minutes."]}}